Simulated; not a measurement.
{"formula": "Cu3NbS4", "space_group": "P-43m", "property": "second-order optical susceptibility", "method": {"name": "r²SCAN perturbation theory to third order, for the electrons at low frequency with the ions held", "program": "The DFT code, with our own scripts for the figures over directions", "known_error": "In our tests on 17 crystals with gaps over 1.5 eV in r²SCAN, a main entry was typically 15% from the one measured with infrared light and at worst 3 times it, in NaNO₂, and small entries were far rougher."}, "notes": ["The response has local fields but no excitons, and keeps r²SCAN's own gap, which is about 2.0 eV on its k-mesh, though a mesh can miss the band edges.", "d is half of χ⁽²⁾, in Voigt's notation with x, y and z along a, b and c. Symmetry, and Kleinman's at low frequency, gives the entries that aren't listed, and all change sign in the inverted crystal.", "A powder's d is Kurtz and Perry's root mean square over orientations, which ignores phase matching. The largest d is a size, without its sign.", "Miller's ratio is the powder's d over the cube of the mean linear susceptibility.", "Copper's filled 3d levels lie too high in r²SCAN, which often makes the gap far too narrow, so the electrons' response may be several times too large.", "A direction in square brackets is a lattice vector's.", "The remaining notes are on the crystal's structure and ground state.", "r²SCAN puts Cu's and Ag's filled d levels too high, so such a compound's gap is typically 0.6 to 1.1 eV too narrow, and can close."], "structure": {"cell": {"a": 5.485}, "sites": [["Cu", "3c", 0, 0.5, 0.5], ["Nb", "1b", 0.5, 0.5, 0.5], ["S", "4e", 0.2568, 0.2568, 0.2568]], "relaxed_in": "r²SCAN", "starting_structure": "a measured one from the Crystallography Open Database"}, "values": {"powder_d_pm_per_V": 6.47, "largest_d_with_pump_and_harmonic_polarised_alike_pm_per_V": 8.84, "light_polarised_for_that_d": "along [111]", "d_pm_per_V": {"d14": -7.65}, "refractive_index": 2.475, "miller_ratio_pm_per_V": 0.048}, "ground_state": {"method": "r²SCAN", "program": "dft", "energy_above_hull_meV_per_atom": 0, "magnetic_order": "none"}, "run_times": {"this_property": ["r²SCAN DFPT Raman tensors and χ⁽²⁾ with their ground state (8 atoms, 5×5×5 k-mesh, further k-points of its own for the field's response): 29 s on 16 vCPUs (AMD EPYC)."]}}